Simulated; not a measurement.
{"formula": "BaGa2As2", "space_group": "P2/m", "property": "relaxed structure and formation energy", "method": {"name": "r²SCAN+rVV10", "program": "dft"}, "notes": ["A learned potential took the relaxation's first steps, and DFT finished it. No distortion of lower symmetry was looked for, except any that an order of spins or orbitals brings, so the crystal may be unstable against one.", "The hull is built from a list of measured and predicted phases of these elements, in the same method. Most of those were relaxed by a learned potential and then loosely by DFT, which in a few left the potential's cell as it was.", "A label such as Ba1 counts that element's sites, in the structure's order.", "The formation energy is relative to bcc Ba, α-Ga and grey As."], "caution": "Some of these results are doubtful; see the notes after them.", "structure": {"cell": {"a": 9.833, "b": 4.101, "c": 12.779, "beta": 96.05}, "sites": [["Ba", "1a", 0, 0, 0], ["Ba", "1g", 0.5, 0, 0.5], ["Ba", "2n", 0.1942, 0.5, 0.2807], ["Ga", "2m", 0.1063, 0, 0.5654], ["Ga", "2m", 0.4032, 0, 0.0527], ["Ga", "2n", 0.2039, 0.5, 0.8267], ["Ga", "2n", 0.3943, 0.5, 0.7234], ["As", "2m", 0.0655, 0, 0.7595], ["As", "2m", 0.4545, 0, 0.2495], ["As", "2n", 0.2532, 0.5, 0.0228], ["As", "2n", 0.2555, 0.5, 0.5427]], "relaxed_in": "r²SCAN+rVV10", "before_relaxation": {"source": "a guess, made by putting other elements into another crystal's structure, and relaxing or resizing it with learned potentials", "space_group": "P2/m", "cell": {"a": 9.834, "b": 4.135, "c": 12.818, "beta": 95.93}, "sites": [["Ba", "1a", 0, 0, 0], ["Ba", "1g", 0.5, 0, 0.5], ["Ba", "2n", 0.1909, 0.5, 0.2838], ["Ga", "2m", 0.1066, 0, 0.5657], ["Ga", "2m", 0.4029, 0, 0.0533], ["Ga", "2n", 0.206, 0.5, 0.8278], ["Ga", "2n", 0.3963, 0.5, 0.7243], ["As", "2m", 0.0664, 0, 0.7593], ["As", "2m", 0.4511, 0, 0.2499], ["As", "2n", 0.252, 0.5, 0.0244], ["As", "2n", 0.2558, 0.5, 0.544]]}}, "values": {"formation_energy_eV_per_atom": -0.79, "energy_above_hull_meV_per_atom": 24, "cohesive_energy_eV_per_atom": 3.67, "band_gap_eV": 0.28, "gap_is_direct": true, "least_direct_gap_eV": 0.28, "density_g_per_cm3": 5.53, "volume_Å3_per_atom": 25.62, "magnetic_order": "none", "dimensions_of_bonding": 3, "is_polar": false, "nearest_neighbours_Å": {"Ga–Ga": 2.4, "Ga–As": 2.5, "Ba–As": 3.19}, "neighbours": {"Ba1 and Ba2": "6 As at 3.19 to 3.25 Å [BaAs₆ octahedron, angles 78 to 102°]", "Ba3": "6 As (2 at 3.27, 3 at 3.34 and 1 at 3.41 Å) [BaAs₆ octahedron, angles 71 to 102°]", "Ga1, Ga2, Ga3 and Ga4": "1 Ga at 2.40 to 2.54 Å and 3 As at 2.50 to 2.56 Å [GaAs₃, with angles of 102 to 112°]", "As1 and As4": "3 Ga at 2.55 to 2.56 Å and 3 Ba at 3.21 to 3.34 Å", "As2 and As3": "3 Ga at 2.50 to 2.54 Å and 3 Ba at 3.19 to 3.41 Å"}, "shortest_distances_of_other_pairs_Å": {"Ba–Ga": 3.75}, "lowest_mixture_of_other_formulas": [{"formula": "Ba7Ga4As9", "space_group": "Pmmn", "share_of_atoms": 0.485, "formation_energy_eV_per_atom": -1.121, "structure_is_from": "the Materials Project"}, {"formula": "GaAs", "space_group": "F-43m", "share_of_atoms": 0.364, "formation_energy_eV_per_atom": -0.441, "structure_is_from": "the Materials Project"}, {"formula": "BaGa4", "space_group": "I4/mmm", "share_of_atoms": 0.151, "formation_energy_eV_per_atom": -0.527, "structure_is_from": "the Materials Project"}], "energy_above_that_mixture_meV_per_atom": -7}, "measured": ["Measured on BaGa2As2 (phase not stated): density 5.53 g/cm³ (200 K, calculated from X-ray cell).", "Measured on BaGa2As2 (P21/c): volume 25.62 Å³/atom (200 K, diffraction)."], "notes_on_the_results": {"notes": ["With a gap as narrow as this crystal's, r²SCAN+rVV10 can put the wrong valley lowest, as it does in Ge.", "Through their 6 As, Ba1 and Ba2 each share edges with 6 Ba and 6 Ga, and corners with 6 Ga. Through its 6 As, Ba3 shares edges with 6 Ba and 4 Ga, and corners with 10 Ga. Through its 3 As, Ga1 shares an edge with 1 Ba, and corners with 7 Ba and 6 Ga (Ga–As–Ga 99 to 107°). Through their 3 As, Ga2 to Ga4 each share edges with 3 Ba, and corners with 3 Ba and 6 Ga (Ga–As–Ga 99 to 108°).", "The crystal lies 24 meV per atom above another structure of this formula, a measured one (COD 4316405) in space group P2_1/c. That structure has a formation energy of −0.814 eV per atom and 25.5 Å³ per atom, and is listed with 20 atoms in its primitive cell. On its own mesh of k-points, that structure's gap is 1.6 eV in r²SCAN+rVV10.", "The relaxed crystal is itself among the listed phases, one built by analogy with a form of SrGa₂As₂.", "No moments survive from a start with parallel spins.", "The band gap is direct, at the zone-boundary point k = (0.5, 0, −0.5). The conduction bands are as low at Γ, to within 0.01 eV. Here k is in the reciprocal axes of the conventional cell.", "In r²SCAN+rVV10, a gap as narrow as this crystal's is often half the real one, or less."], "on_the_method": {"known_error": "On compounds with a large volume per atom in our tests, it missed measured formation enthalpies by 0.06 eV per atom and volumes by 1.7% on average. Its competing phases and elements may have used any of our builds. Put on one zero, their energies agreed within 0.13 meV per atom in nine of ten, but about one magnetic run in fifty ended in another state."}}, "run_times": {"relaxation_and_ground_state": ["The learned potential PET-MAD, first guess at the structure, which DFT may not use (20 atoms): 12 s on 4 vCPUs (AMD EPYC).", "r²SCAN+rVV10 single point, 2 runs (20 atoms): 11 s (20 k-points, spin-polarised) and 12 s (84 k-points) on 16 vCPUs (AMD EPYC).", "r²SCAN+rVV10 relaxation (20 atoms, 36 k-points, 5 steps): 20 s on 16 vCPUs (AMD EPYC).", "r²SCAN+rVV10 single point with band energies, 2 runs (20 atoms, 48 k-points): 18 s (bands at 31 k-points) and 37 s (bands at 109 k-points) on 16 vCPUs (AMD EPYC).", "Together these used 27 vCPU-minutes."]}}